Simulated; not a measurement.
{"formula": "C8H7IO4", "space_group": "Fdd2", "property": "orbital make-up of the electronic states", "method": {"name": "r²SCAN+rVV10, with Löwdin's projections of the states", "program": "our DFT code", "known_error": "In our tests on 61 crystals, our DFT code and VASP agreed within 0.05 eV on a centre and 1 point on a share nine times in ten, but another choice of orbitals often changes a share by 10 to 60% of itself, and typically moves a centre by 0.1 eV, or by 0.3 for an early metal's d and 0.7 for a metal's p."}, "notes": ["Our DFT code projects the states on free atoms' orbitals, made orthogonal by Löwdin's method, and our own script averages over energy, so counts and shares are approximate.", "A shell's centre is the mean energy of the middle 80% of its filled states, over all its element's atoms, and its marks are the means around their 10% and 90% points. Its count includes its share of the bonds, so a formally empty shell has one too.", "What a shell has below the lowest energy that is counted, as in the 2s bands of N, O and F, is left out, so its count can be short.", "Energies are from the valence-band top, and states are counted down to −12 eV. A shell may have gaps between its marks, so its centre is a mean and needn't be a level. Weight in a distant band can pull a mark far out, and the centre too.", "The shares of the highest filled and the lowest empty state are means over any states that are degenerate with them. Those within 0.3 eV can differ, since a flatter band nearby can outweigh that state.", "The rest of the states lies in shells that aren't named, such as most elements' outer s, or in no orbital, as between the atoms.", "These states are calculated without spin–orbit coupling, which would split I 5p.", "The remaining notes are on the crystal's structure and ground state.", "In a crystal of molecules, the gap in r²SCAN+rVV10 was typically 35 to 45% narrower than by G₀W₀ in our tests."], "structure": {"cell": {"a": 26.549, "b": 33.314, "c": 4.065}, "sites": [["C", "16b", 0.0094, 0.1677, 0.0015], ["C", "16b", 0.021, 0.1343, 0.1739], ["C", "16b", 0.0491, 0.2885, 0.25], ["C", "16b", 0.0647, 0.0086, 0.9285], ["C", "16b", 0.0733, 0.124, 0.2303], ["C", "16b", 0.0999, 0.2385, 0.4416], ["C", "16b", 0.1007, 0.2937, 0.1147], ["C", "16b", 0.1193, 0.0148, 0.9794], ["H", "16b", 0.019, 0.2847, 0.0697], ["H", "16b", 0.0387, 0.1865, 0.8934], ["H", "16b", 0.045, 0.0097, 0.1645], ["H", "16b", 0.0494, 0.0319, 0.7691], ["H", "16b", 0.0572, 0.479, 0.3227], ["H", "16b", 0.1006, 0.1451, 0.1169], ["H", "16b", 0.1106, 0.3184, 0.9549], ["O", "16b", 0.0386, 0.3219, 0.4557], ["O", "16b", 0.0512, 0.2531, 0.4479], ["O", "16b", 0.0875, 0.0951, 0.3882], ["O", "16b", 0.1109, 0.2087, 0.5941], ["I", "16b", 0.0354, 0.4039, 0.8445]], "relaxed_in": "r²SCAN+rVV10", "starting_structure": "a measured one from the Crystallography Open Database"}, "values": {"filled_shells": {"C 2p": {"electrons_per_atom": 2.5, "centre_eV": -5.67, "lower_mark_eV": -9.7, "upper_mark_eV": -1.8}, "H 1s": {"electrons_per_atom": 0.7, "centre_eV": -5.87, "lower_mark_eV": -9.7, "upper_mark_eV": -2.5}, "O 2p": {"electrons_per_atom": 4.4, "centre_eV": -4.63, "lower_mark_eV": -8.8, "upper_mark_eV": -1.3}, "I 5p": {"electrons_per_atom": 4.9, "centre_eV": -1.5, "lower_mark_eV": -4.3, "upper_mark_eV": -0.3}}, "shares_within_0.3_eV_of_the_valence_band_top_percent": {"I 5p": 70, "C 2p": 18, "O 2p": 11, "the rest": 1}, "shares_within_0.3_eV_of_the_conduction_band_bottom_percent": {"C 2p": 71, "O 2p": 22, "H 1s": 2, "the rest": 5}, "shares_of_the_highest_filled_state_percent": {"I 5p": 74, "C 2p": 15, "O 2p": 9, "the rest": 1}, "shares_of_the_lowest_empty_state_percent": {"C 2p": 70, "O 2p": 24, "H 1s": 1, "the rest": 4}}, "ground_state": {"method": "r²SCAN+rVV10", "program": "our DFT code", "energy_above_hull_meV_per_atom": 310, "magnetic_order": "none"}, "run_times": {"this_property": ["Our DFT code, r²SCAN+rVV10 single point with density of states (80 atoms, 7×7×7 k-mesh, 14×14×14 k-mesh for the density of states): 61 min on 16 vCPUs (Intel Xeon)."]}}